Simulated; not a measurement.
{"material": "amorphous Al₃₀Ti₂₄Si₂₃Y₂₃ oxide", "family": "silicate glasses and oxynitrides", "design": {"base": "Al", "second": "Ti", "second_percent": 24, "third": "Y", "third_percent": 23, "fourth": "Si", "fourth_percent": 23, "nitrogen": 0}, "nominal_atomic_percent": {"Al": 10.97, "O": 63.44, "Si": 8.41, "Ti": 8.78, "Y": 8.41}, "method": "One cell of this glass, which learned potentials quenched from the melt and DFT then relaxed. One cell's values scatter about the glass's. Springs kept the hot anions from pairing. So fast a quench leaves more disorder than a real glass has, and the composition may really crystallise or unmix. VASP then calculated the cells in r²SCAN+rVV10 at one k-point, without spin. A cell counts as relaxed if no force is over 0.15 eV/Å. A learned potential proposes how the ions follow a strain or a field, and directions in which it slides are pinned. That can leave one cell's modulus a fifth too high. The moduli are Voigt's averages, an upper bound. Neighbours are counted within 1.32 times the cation's usual distance to its three nearest anions, and their means are over the cations. The mean bond length averages each kind of bond's median. The formation energy is from the elements' crystals and molecules, whose runs had their own cutoff and k-meshes, with no correction. The electrons' responses are plain r²SCAN's. The spectrum is of independent electrons on a finer mesh, with the empty bands raised by HSE06's shift. Tauc's line is fitted where α is 30,000 to 200,000 per cm, and no gap is given where it ends well below the cells' lowest transitions. The index is at 633 nm, from ε∞ in a finite field, with that spectrum's dispersion.", "check_against_measurements": {"summary": "Against measurements on dense films and bulk glasses of oxides and oxynitrides, this method's mean error, and its root-mean-square error in a change, were: density 1% low and 5% (45 cases); Young's modulus 18% low and 21% (29 cases); index 1% high and 3% (34 cases); dielectric constant κ 3% low and 37% (76 cases); Tauc gap 13% low and 23% (31 cases, and 1 with no value). Over amorphous materials of all sorts, they were 1% high and 2% for 50 bond lengths, and 1% high and 13% for 53 coordination numbers. No formation energy or thermal conductivity was compared.", "properties": {"density": {"bar": "met", "least_change_taken_as_resolved": "12%"}, "Young's modulus": {"bar": "missed, with an error in a change of 21% (23% among films), against a bar of 11% and 64% for predicting no change", "least_change_taken_as_resolved": "26%"}, "refractive index": {"bar": "missed, with an error in a change of 4.1% among films, against a bar of 3.5% and 19% for predicting no change", "least_change_taken_as_resolved": "7%"}, "dielectric constant κ": {"bar": "missed, with an error in a change of 37% (45% among films), against a bar of 15% and 90% for predicting no change", "least_change_taken_as_resolved": "45%"}, "Tauc gap": {"bar": "missed, with an error in a change of 23%, against a bar of 9% and 39% for predicting no change", "least_change_taken_as_resolved": "26%"}, "mean bond length": {"bar": "missed, with an error in a change of 2.7% among films, against a bar of 2% and 22% for predicting no change", "least_change_taken_as_resolved": "4%"}, "mean coordination number": {"bar": "missed, with an error in a change of 13% (15% among films), against a bar of 10% and 69% for predicting no change", "least_change_taken_as_resolved": "17%"}}}, "atoms_in_the_cell": {"Al": 11, "O": 64, "Si": 8, "Ti": 9, "Y": 9}, "density_g_per_cm3": 3.733, "youngs_modulus_gpa": 113.133, "mean_coordination": 5.081, "mean_bond_length_angstrom": 1.96, "formation_energy_ev_per_atom": -3.346, "static_dielectric_constant": 12.627, "refractive_index": 1.875, "tauc_gap_ev": 4.41, "bulk_modulus_gpa": 100.122, "shear_modulus_gpa": 43.125, "electronic_dielectric_constant": 3.409, "hse06_gap_between_levels_at_gamma_ev": 4.066, "failures": [], "structure_from_the_learned_potential": {"cubic_cell_side_angstrom": 10.726, "positions_angstrom": {"Al": [[6.798, 0.579, 3.738], [10.705, 1.838, 10.398], [0.965, 3.959, 5.422], [9.887, 8.047, 6.263], [10.588, 7.079, 9.463], [8.797, 7.743, 1.273], [4.395, 7.671, 8.564], [2.029, 8.928, 10.718], [2.31, 5.685, 2.045], [8.641, 0.237, 5.986], [6.269, 6.212, 6.274]], "O": [[10.053, 7.742, 7.962], [9.299, 7.549, 4.525], [1.066, 1.769, 1.196], [3.805, 0.234, 4.745], [6.374, 3.615, 0.758], [2.345, 0.134, 10.378], [5.915, 7.082, 7.69], [0.872, 5.673, 9.576], [1.533, 2.536, 4.443], [5.763, 9.329, 5.591], [3.445, 4.802, 3.175], [3.513, 4.314, 7.929], [4.811, 6.554, 10.016], [4.795, 5.396, 5.757], [1.704, 9.262, 4.319], [3.735, 7.482, 4.307], [5.679, 1.859, 3.172], [9.066, 3.56, 7.908], [9.986, 8.743, 2.214], [4.046, 2.244, 9.245], [6.537, 6.811, 4.563], [8.546, 3.735, 2.482], [5.893, 9.946, 2.937], [5.046, 0.633, 7.098], [7.732, 9.192, 1.349], [3.276, 6.853, 7.278], [10.28, 4.361, 4.516], [7.944, 10.42, 7.519], [10.148, 9.85, 6.199], [6.236, 4.402, 3.522], [3.024, 4.642, 0.436], [0.462, 8.61, 10.099], [10.242, 1.376, 8.681], [0.894, 4.648, 1.742], [2.227, 5.123, 5.674], [2.233, 1.107, 7.248], [5.202, 6.377, 1.93], [9.763, 1.634, 6.106], [4.647, 2.742, 5.678], [7.53, 5.014, 6.426], [3.317, 0.91, 2.204], [7.939, 8.734, 9.476], [3.253, 8.609, 9.552], [1.205, 6.777, 3.041], [7.957, 8.036, 6.429], [8.124, 10.14, 4.393], [0.769, 3.291, 7.065], [5.347, 9.234, 8.486], [10.03, 3.397, 0.165], [0.763, 7.458, 5.655], [8.178, 6.354, 2.1], [1.848, 9.683, 1.647], [2.875, 7.252, 1.158], [4.973, 8.724, 0.992], [9.314, 6.763, 10.622], [5.901, 0.26, 0.331], [1.42, 2.757, 9.587], [7.921, 1.151, 2.423], [3.238, 9.303, 6.586], [9.801, 0.369, 0.332], [6.997, 1.305, 5.431], [6.541, 2.795, 7.564], [10.46, 0.615, 3.244], [7.08, 4.727, 9.151]], "Si": [[2.114, 0.549, 1.214], [6.223, 9.786, 1.309], [7.55, 4.067, 7.764], [4.457, 10.233, 6.049], [5.808, 1.947, 6.397], [10.143, 2.461, 7.458], [3.448, 5.318, 6.678], [4.456, 7.184, 0.733]], "Ti": [[1.254, 4.326, 10.645], [9.336, 10.614, 2.066], [7.035, 8.815, 8.018], [4.973, 5.723, 3.628], [0.311, 8.066, 3.684], [6.864, 2.962, 2.329], [7.281, 8.521, 4.835], [2.584, 2.557, 8.166], [2.551, 7.82, 5.656]], "Y": [[8.413, 5.413, 4.021], [10.596, 2.944, 2.761], [1.114, 0.449, 5.384], [3.601, 9.439, 3.057], [3.704, 2.515, 3.779], [9.712, 9.895, 8.949], [4.863, 4.213, 9.909], [8.376, 4.835, 0.363], [4.387, 0.088, 9.51]]}}, "structure_relaxed_by_dft": {"cubic_cell_side_angstrom": 10.729, "positions_angstrom": {"Al": [[6.818, 0.583, 3.729], [10.714, 1.829, 10.404], [0.964, 3.94, 5.426], [9.894, 8.042, 6.268], [10.589, 7.077, 9.467], [8.797, 7.744, 1.276], [4.387, 7.675, 8.555], [2.029, 8.914, 0.001], [2.302, 5.678, 2.028], [8.65, 0.229, 5.982], [6.271, 6.217, 6.267]], "O": [[10.047, 7.742, 7.967], [9.304, 7.545, 4.538], [1.062, 1.773, 1.201], [3.798, 0.242, 4.746], [6.353, 3.649, 0.786], [2.33, 0.134, 10.378], [5.905, 7.092, 7.677], [0.871, 5.669, 9.569], [1.529, 2.526, 4.441], [5.778, 9.34, 5.563], [3.43, 4.813, 3.181], [3.529, 4.321, 7.938], [4.803, 6.561, 10.009], [4.794, 5.404, 5.757], [1.725, 9.253, 4.325], [3.745, 7.485, 4.304], [5.69, 1.859, 3.178], [9.076, 3.559, 7.924], [9.986, 8.734, 2.222], [4.051, 2.253, 9.257], [6.531, 6.821, 4.564], [8.546, 3.746, 2.475], [5.896, 9.972, 2.918], [5.068, 0.636, 7.088], [7.735, 9.191, 1.354], [3.265, 6.858, 7.274], [10.275, 4.351, 4.527], [7.956, 10.41, 7.516], [10.157, 9.84, 6.163], [6.228, 4.423, 3.531], [3.004, 4.652, 0.451], [0.454, 8.606, 10.113], [10.256, 1.367, 8.69], [0.866, 4.653, 1.747], [2.229, 5.089, 5.683], [2.261, 1.106, 7.256], [5.169, 6.388, 1.929], [9.762, 1.63, 6.111], [4.661, 2.752, 5.671], [7.536, 5.023, 6.431], [3.321, 0.913, 2.2], [7.922, 8.741, 9.492], [3.253, 8.613, 9.555], [1.217, 6.788, 3.04], [7.958, 8.03, 6.431], [8.134, 10.136, 4.382], [0.776, 3.274, 7.07], [5.346, 9.238, 8.484], [10.034, 3.391, 0.155], [0.771, 7.457, 5.664], [8.174, 6.361, 2.107], [1.852, 9.683, 1.654], [2.85, 7.263, 1.136], [4.964, 8.734, 0.993], [9.317, 6.763, 10.63], [5.916, 0.256, 0.295], [1.429, 2.757, 9.599], [7.954, 1.161, 2.438], [3.264, 9.303, 6.589], [9.813, 0.36, 0.345], [7.015, 1.303, 5.425], [6.554, 2.797, 7.561], [10.484, 0.588, 3.257], [7.077, 4.732, 9.159]], "Si": [[2.111, 0.549, 1.214], [6.225, 9.793, 1.292], [7.558, 4.072, 7.771], [4.475, 10.242, 6.04], [5.825, 1.952, 6.39], [10.147, 2.453, 7.466], [3.447, 5.32, 6.681], [4.437, 7.198, 0.72]], "Ti": [[1.228, 4.32, 10.65], [9.345, 10.609, 2.082], [7.032, 8.813, 8.019], [4.946, 5.745, 3.634], [0.316, 8.072, 3.688], [6.849, 2.998, 2.356], [7.305, 8.513, 4.832], [2.594, 2.564, 8.175], [2.557, 7.843, 5.653]], "Y": [[8.415, 5.407, 4.023], [10.581, 2.932, 2.77], [1.134, 0.444, 5.387], [3.611, 9.448, 3.051], [3.703, 2.515, 3.782], [9.7, 9.898, 8.98], [4.866, 4.22, 9.926], [8.376, 4.832, 0.37], [4.373, 0.093, 9.495]]}}, "run_times": ["melt and quench on the learned potential PET-MAD-S 1.6 (with VASP's single points, to correct its pressure), 6 runs (99 to 104 atoms): 7,110 to 8,317 s each on 4 vCPUs (AMD EPYC).", "r²SCAN+rVV10 relaxation in VASP, 6 runs (99 to 104 atoms): 418 to 1,660 s each on 16 vCPUs (AMD EPYC, Intel Xeon).", "r²SCAN response to a field in VASP, 4 runs (101 to 104 atoms): 707 to 1,491 s each on 16 vCPUs (AMD EPYC, Intel Xeon).", "r²SCAN+rVV10 force constants in VASP, 4 runs (101 to 104 atoms): 458 to 748 s each on 16 vCPUs (AMD EPYC, Intel Xeon).", "r²SCAN+rVV10 elastic constants in VASP, 5 runs (99 to 104 atoms): 778 to 1,160 s each on 16 vCPUs (AMD EPYC, Intel Xeon).", "HSE06 levels in VASP, 4 runs (101 to 104 atoms): 158 to 291 s each on 16 vCPUs (AMD EPYC, Intel Xeon).", "r²SCAN optical spectrum in VASP, 4 runs (101 to 104 atoms): 319 to 998 s each on 16 vCPUs (AMD EPYC, Intel Xeon).", "r²SCAN+rVV10 elastic constants in VASP, with no result: 1,544 s on 16 vCPUs (AMD EPYC)."]}